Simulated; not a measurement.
{"formula": "Er2FeSi2", "space_group": "C2/m", "property": "orbital make-up of the electronic states", "method": {"name": "r²SCAN, with Löwdin's projections of the states", "program": "our DFT code", "known_error": "In our tests on 61 crystals, our DFT code and VASP agreed within 0.05 eV on a centre and 1 point on a share nine times in ten, but another choice of orbitals often changes a share by 10 to 60% of itself, and typically moves a centre by 0.1 eV, or by 0.3 for an early metal's d and 0.7 for a metal's p."}, "notes": ["Our DFT code projects the states on free atoms' orbitals, made orthogonal by Löwdin's method, and our own script averages over energy, so counts and shares are approximate.", "A shell's centre is the mean energy of the middle 80% of its filled states, over all its element's atoms, and its marks are the means around their 10% and 90% points. Its count includes its share of the bonds, so a formally empty shell has one too.", "Energies are from the Fermi level, and states are counted down to −12 eV, or −17 for Er 5d and Si 3p. A shell may have gaps between its marks, so its centre is a mean and needn't be a level. Weight in a distant band can pull a mark far out, and the centre too.", "Densities of states are of both spins, and are converged to about 5%, except beside narrow peaks and in dips. Those at the Fermi level are averaged over about 0.1 eV, so beside a steep edge they take in its tail.", "The rest of the states lies in shells that aren't named, such as most elements' outer s, or in no orbital, as between the atoms. Most metals' empty p shells aren't projected on, so their neighbours' counts and shares take in part of that weight.", "The d shell of Er is wide enough to take in part of the neighbours' states, so its weight in the filled states and at the Fermi level can be too high.", "The remaining notes are on the crystal's structure and ground state.", "Er is calculated as trivalent, with its 4f electrons held in the core, so their moment and levels are left out. Its PAW file is pslibrary's, regenerated with an added f projector that was set by agreement with VASP.", "r²SCAN puts the magnetic metals Cr, Fe and Co too low in energy beside many of their compounds, so one that has been made can seem unstable, most of all where that element is among its competing phases.", "r²SCAN can give a metal moments that are too large, or that the real one lacks, and can choose the wrong order."], "caution": "The crystal's structure or ground state is in some doubt; see the notes after the results.", "values": {"filled_shells": {"Er 5d": {"electrons_per_atom": 2.2, "centre_eV": -2.48, "lower_mark_eV": -7.2, "upper_mark_eV": -0.5}, "Fe 3d": {"electrons_per_atom": 6.8, "centre_eV": -2.4, "lower_mark_eV": -4.0, "upper_mark_eV": -0.6}, "Si 3p": {"electrons_per_atom": 3.1, "centre_eV": -2.97, "lower_mark_eV": -5.5, "upper_mark_eV": -1.2}}, "states_at_the_fermi_level_per_eV_per_atom": 0.36, "mean_states_per_eV_per_atom_in_ranges_from_the_fermi_level": {"−1.5 to 0 eV": 0.68, "−0.3 to 0 eV": 0.47, "0 to 0.3 eV": 0.58, "0 to 1.5 eV": 0.6}, "shares_at_the_fermi_level_percent": {"Er 5d": 48, "Fe 3d": 32, "Si 3p": 12, "the rest": 8}, "states_at_the_fermi_level_per_eV_per_atom_of_its_element": {"Er 5d": 0.44, "Fe 3d": 0.58, "Si 3p": 0.11}}, "structure": {"cell": {"a": 10.373, "b": 4.137, "c": 9.915, "beta": 118.42}, "sites": [["Er", "4i", -0.0023, 0, 0.1723], ["Er", "4i", 0.1884, 0, 0.6077], ["Fe", "4i", 0.2734, 0, 0.1329], ["Si", "4i", 0.3523, 0, 0.9365], ["Si", "4i", 0.4933, 0, 0.621]], "relaxed_in": "r²SCAN", "starting_structure": "a measured one from the Crystallography Open Database"}, "ground_state": {"method": "r²SCAN", "program": "our DFT code", "energy_above_hull_meV_per_atom": 2, "magnetic_order_without_4f_moments": "antiferromagnetic"}, "notes_on_the_results": {"notes": ["Within 1.5 eV of the Fermi level the density of states, per eV and atom and averaged over about 0.1 eV, is highest (0.92) at −1.45 eV. Within 1.5 eV of the Fermi level it is lowest (0.34) at −0.05 eV.", "The remaining notes are on the crystal's structure and ground state.", "In its magnetic order, a distortion shifts atoms by up to 0.03 Å, which is averaged out in the structure that is given."]}, "run_times": {"this_property": ["Our DFT code, r²SCAN single point with density of states (20 atoms, 140 k-points, 936-point k-mesh for the density of states, spin-polarised): 4.4 min on 16 vCPUs (AMD EPYC)."]}}